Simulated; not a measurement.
{"formula": "BaAu2SnBi", "space_group": "P2_1/m", "property": "optical response and colour of a metal", "method": {"name": "r²SCAN+rVV10", "program": "dft", "known_error": "In our tests on 21 metals, its reflectance near 633 nm missed the measured one by 4 percentage points in the median, but by 19 to 28 in copper, TiN and AuAl₂, and in an earlier test by 38 in VN."}, "notes": ["The spectrum is that of independent particles, without local fields or spin–orbit coupling. The free electrons' damping isn't calculated, but taken as 0.1 eV. The transitions between bands are smeared by 0.1 eV, and their lifetimes, which would smooth peaks and dips, are left out.", "A reflectance is a flat surface's at normal incidence, and the colour is that of its mirror reflection in daylight. They and ε are means over polarisations. The film is free-standing and has that mean ε, and the sunlight is AM1.5G. The sphere is far smaller than the wavelength, and a value for a range is a mean over photon energy. The dip is the lowest clear local minimum from 390 to 750 nm, and its place is only rough.", "r²SCAN+rVV10 puts the filled d bands of Au too high, so any transitions from them begin too low, in a true metal by some tenths of an eV.", "The lowest plasmon is taken as the first energy at which ε₁ rises through zero with an ε₂ under 2, or under 5 if that zero is sharp. The strongest peak of energy loss can lie far higher. Over 8 eV ε₁ often grazes zero, so the plasmon can be many eV wide, and another zero could have counted. Its energy hasn't been tested against measurement."], "values": {"unscreened_plasma_energy_of_free_electrons_eV": 3.93, "least_unscreened_plasma_energy_over_polarisations_eV": 3.04, "polarisation_of_plasmon_and_onset": "in the direction in which the crystal conducts best", "lowest_plasmon_eV": 10.84, "interband_onset_eV": null, "reflectance_percent": {"450 nm": 52, "550 nm": 50, "633 nm": 50, "650 nm": 50}, "permittivity_at_633_nm": {"ε1": -0.27, "ε2": 14}, "dip_in_reflectance": {"wavelength_nm": 520, "reflectance_percent": 49}, "interband_ε2": {"0.5 eV": 92, "0.75 eV": 43, "1 eV": 31, "1.25 eV": 19, "1.5 eV": 15, "2 eV": 14, "3 eV": 11, "5 eV": 7.3}, "plasmonic_quality_−ε1/ε2_at_633_nm": 0.02, "colour_CIELAB": {"L*": 76, "a*": 2, "b*": -2, "C*": 2}, "sunlight_absorbed_by_an_opaque_piece_percent": 41, "daylight_through_a_10_nm_film_percent": 31, "width_of_hyperbolic_range_eV": 0.0, "absorption_of_a_small_sphere_in_water_um2_per_um3": {"400 to 700 nm": 19, "700 to 1350 nm": 6.9}, "mean_interband_ε2_from_800_to_2500_nm": 35}, "structure": {"cell": {"a": 4.887, "b": 4.854, "c": 11.44, "beta": 90.83}, "sites": [["Ba", "2e", 0.2439, 0.25, 0.2371], ["Au", "2e", 0.2507, 0.25, 0.6504], ["Au", "2e", 0.7848, 0.25, 1.0004], ["Sn", "2e", 0.2791, 0.25, 0.884], ["Bi", "2e", 0.7486, 0.25, 0.5002]], "relaxed_in": "r²SCAN+rVV10", "starting_structure": "a guess, made by putting other elements into another crystal's structure, and relaxing or resizing it with learned potentials"}, "ground_state": {"method": "r²SCAN+rVV10", "program": "dft", "energy_above_hull_meV_per_atom": 0, "magnetic_order": "none"}, "notes_on_the_results": {"notes": ["The free electrons' plasma energy is 3.93 eV (4.4 along b, 4.2 nearly perpendicular to the bc plane and 3.0 at 4° from c). The plasmon is given for light polarised in the direction in which the crystal conducts best. With the transitions between bands, the lowest plasmon lies at 10.84 eV, where that polarisation's ε₁ rises through zero and ε₂, with the free electrons' part, is 0.99.", "For light polarised in the direction in which the crystal conducts best, the ε₂ of the transitions between bands is already over 1 at 0.3 eV, the lowest energy that is looked at, so no onset is given. A clear window, in which it stays under 1 just above the plasmon, is looked for only where the plasmon lies under 5 eV.", "At 633 nm, by axis, ε is −5.1 + 13i along a, −2.2 + 15i along b and 6.5 + 13i perpendicular to the ab plane. Depending on the polarisation, the reflectance runs from 41 to 56%, a contrast of 14 points by the unrounded values.", "The absorption of a small sphere of it in water has no strong, clear peak between 0.5 and 5 eV, but rises to 71 μm² per μm³ by 5 eV. The sphere's plasmon needs ε₁ near −3.5 and a small ε₂.", "From 1.41 eV to 2.75 eV, ε₁ is negative for one polarisation and positive for another, and that is the widest of several such stretches. But to count as hyperbolic it has to be larger in size than ε₂ in both, and no such range is 0.05 eV wide. Within that stretch it comes nearest at 1.90 eV, where ε is −6.1 + 13i along a and 5.7 + 12i along c."]}, "run_times": {"this_property": ["r²SCAN+rVV10 single point with independent-particle optics (10 atoms, 240 k-points, 120-point k-mesh for the optics, 163 bands, k·p interpolation between the k-points): 40 s on 16 vCPUs (AMD EPYC)."]}}